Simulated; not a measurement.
{"formula": "Rb2MnSc2S6", "space_group": "C2/m", "property": "orbital make-up of the electronic states", "method": {"name": "r²SCAN, with Löwdin's projections of the states", "program": "our DFT code", "known_error": "In our tests on 61 crystals, our DFT code and VASP agreed within 0.05 eV on a centre and 1 point on a share nine times in ten, but another choice of orbitals often changes a share by 10 to 60% of itself, and typically moves a centre by 0.1 eV, or by 0.3 for an early metal's d and 0.7 for a metal's p."}, "notes": ["Our DFT code projects the states on free atoms' orbitals, made orthogonal by Löwdin's method, and our own script averages over energy, so counts and shares are approximate.", "A shell's centre is the mean energy of the middle 80% of its filled states, over all its element's atoms, and its marks are the means around their 10% and 90% points. Its count includes its share of the bonds, so a formally empty shell has one too.", "Energies are from the valence-band top, and states are counted down to −12 eV, or −17 for Rb 4p, Sc 3d and S 3p. A shell may have gaps between its marks, so its centre is a mean and needn't be a level. Weight in a distant band can pull a mark far out, and the centre too.", "The shares of the highest filled and the lowest empty state are means over any states that are degenerate with them. Those within 0.3 eV can differ, since a flatter band nearby can outweigh that state.", "The rest of the states lies in shells that aren't named, such as most elements' outer s, or in no orbital, as between the atoms. Most metals' empty p shells aren't projected on, so their neighbours' counts and shares take in part of that weight.", "The d shell of Sc is wide enough to take in part of the neighbours' states, so its weight in the filled states can be too high.", "These states are calculated without spin–orbit coupling, which would split Rb 4p.", "The remaining notes are on the crystal's structure and ground state.", "r²SCAN can choose the wrong magnetic order, or give one to a crystal that really has none."], "caution": "The crystal's structure or ground state is in some doubt; see the notes after the results.", "values": {"filled_shells": {"Rb 4p": {"electrons_per_atom": 6.0, "centre_eV": -10.94, "lower_mark_eV": -11.6, "upper_mark_eV": -10.7}, "Mn 3d": {"electrons_per_atom": 5.3, "centre_eV": -3.36, "lower_mark_eV": -4.3, "upper_mark_eV": -1.8}, "Sc 3d": {"electrons_per_atom": 1.6, "centre_eV": null, "lower_mark_eV": null, "upper_mark_eV": -1.2}, "S 3p": {"electrons_per_atom": 4.9, "centre_eV": -2.2, "lower_mark_eV": -3.9, "upper_mark_eV": -0.8}}, "shares_within_0.3_eV_of_the_valence_band_top_percent": {"S 3p": 94, "Sc 3d": 3, "Mn 3d": 1, "the rest": 2}, "shares_within_0.3_eV_of_the_conduction_band_bottom_percent": {"S 3p": 56, "Mn 3d": 31, "Sc 3d": 7, "the rest": 6}, "shares_of_the_highest_filled_state_percent": {"S 3p": 98, "Sc 3d": 1, "the rest": 2}, "shares_of_the_lowest_empty_state_percent": {"S 3p": 53, "Mn 3d": 32, "Sc 3d": 6, "the rest": 8}, "other_spins_edge_below_the_valence_band_top_eV": 0.07, "other_spins_edge_above_the_conduction_band_bottom_eV": 0.59, "top_and_bottom_have_opposite_spins": false}, "structure": {"cell": {"a": 6.38, "b": 10.976, "c": 8.09, "beta": 106.16}, "sites": [["Rb", "4g", 0, 0.1718, 0], ["Mn", "2c", 0, 0, 0.5], ["Sc", "4h", 0, 0.3327, 0.5], ["S", "4i", 0.2497, 0, 0.3255], ["S", "8j", 0.2189, 0.155, 0.6762]], "relaxed_in": "r²SCAN", "starting_structure": "a calculated one from the Alexandria database"}, "ground_state": {"method": "r²SCAN", "program": "our DFT code", "energy_above_hull_meV_per_atom": 31, "magnetic_order": "ferromagnetic", "kind_of_order_is_decided_in_this_method": false}, "notes_on_the_results": {"notes": ["Part of Sc 3d lies far down, among the s bands, which pull its lower mark down to −9.6 eV, and can pull its centre too, which comes out at −2.73 eV, so neither is given as a value.", "The highest energy at which Rb 4p holds most of the states is −10.55 eV, and the next band begins 5.85 eV above that.", "The remaining notes are on the crystal's structure and ground state.", "The magnetic order is undecided, since the lowest states are too close to rank with confidence.", "Without a U, the gap in r²SCAN of a compound with moments on an open d shell can be several times too narrow."]}, "run_times": {"this_property": ["Our DFT code, r²SCAN single point with density of states (11 atoms, 144 k-points, 847-point k-mesh for the density of states, spin-polarised): 1.7 min on 16 vCPUs (Intel Xeon)."]}}